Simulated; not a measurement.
{"material": "amorphous Sn₀.₉Ga₀.₁O₁.₁₉N₀.₅₁ on GaN", "family": "amorphous insulators on GaN and silicon carbide", "design": {"channel": "GaN", "host": "Sn", "guest": "Ga", "share": 0.1, "nitrogen": 0.3}, "method": "Our DFT code. PAW at 500 eV. The learned potential PET-MAD quenches ten periodic stacks of the insulator and the channel, and six cells of the glass alone, and r²SCAN then relaxes them, the stacks for up to about eight steps. The stacks line up the two sides' potentials. The glass's edges are medians over its cells, from PBE0 with 1/ε∞ of exact exchange, in a snapshot of PET-MAD's zero-point and 300 K vibrations, and the channel's from HSE06 with spin–orbit coupling. By our own rule, each edge of the glass lies beyond a tail of a few levels. VASP's r²SCAN gives ε∞, the channel's lattice and its spin–orbit shift.", "check_against_measurements": {"summary": "Barriers for holes were compared with 18 photoemission values from three groups, mostly of simple oxides on GaN. A change of insulator within one group's values was 0.63 eV off, against 1.03 eV for predicting no change, but among the metal oxides alone it was hardly better than predicting no change. Barriers for electrons failed the same check (1.6 eV off, no better than no change), and oxynitrides, the interface's own dipole and the other properties are unchecked.", "properties": {"barrier for holes": {"bar": "missed, with an error in a change of 0.63 eV, where 0.5 was allowed and predicting no change gives 1.03", "least_change_taken_as_resolved": "0.65 eV"}}, "failed": {"barrier for electrons": "an error in a change of 1.63 eV, against a bar of 0.50 and 1.60 for predicting no change"}}, "known_limit": "Against 12 measured cases on GaN and SiC, ten of this method's conduction edges were within about 0.8 eV, as often high as low. MgO's was about 3 eV too low, and that of an oxide of Al and Ti 1.5 eV too high. So a change in the barrier for electrons between insulators was no better than predicting none.", "no_result": "Only 1 of the 6 cells of the glass could be calculated.", "run_times": ["r²SCAN and HSE06 on the channel's crystal in our DFT code (4 atoms): 11 s on 16 vCPUs (Intel Xeon).", "melt, quench and vibrations of the glass with PET-MAD, 6 runs (116 atoms): 2,904 to 3,160 s each on 4 vCPUs (AMD EPYC).", "r²SCAN relaxation of the glass in our DFT code, 3 runs (116 atoms): 365 to 2,283 s each on 16 vCPUs (Intel Xeon).", "r²SCAN relaxation of the glass in our DFT code, with no result, 3 runs: 507 to 1,106 s each on 16 vCPUs (Intel Xeon).", "levels of the glass in our DFT code, once with HSE06 and twice with dielectric-dependent PBE0 (116 atoms): 750 s on 16 vCPUs (Intel Xeon).", "melt and quench of the insulator on the channel with PET-MAD, 10 runs (297 atoms): 681 to 1,738 s each on 16 vCPUs (AMD EPYC, Intel Xeon).", "r²SCAN relaxation of the stack in our DFT code, 10 runs (387 atoms): 625 to 1,886 s each on 16 vCPUs (AMD EPYC, Intel Xeon)."]}